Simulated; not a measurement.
{"formula": "Ag2HPO4", "space_group": "P3_112", "property": "dielectric response", "method": {"name": "r²SCAN perturbation theory, at 0 K", "program": "dft", "known_error": "In our tests against measurements, in r²SCAN, electronic permittivities under 5, in transition metals' compounds, were typically 10% off (4 crystals), but no tested crystal was molecular or hydrogen-bonded."}, "notes": ["The indices and the reflectance, at normal incidence, hold well below the gap and above the vibrations, and the polarisability is by Clausius and Mossotti's relation. A single permittivity is a mean over directions, and the single index and the reflectance follow from the mean electronic permittivity. The principal indices are listed lowest first, and the birefringence is their spread.", "Tensors have x along a and y in the plane of a and b, and a Born tensor is that of the atom at its site's listed position, with a row for each direction of the field. An element's sites are numbered in the structure's order.", "The listed frequencies are harmonic, at Γ and transverse, with each degenerate set given once, and a negative one is imaginary. Stability away from Γ wasn't calculated.", "The remaining notes are on the crystal's structure and ground state.", "r²SCAN puts Cu's and Ag's filled d levels too high, so such a compound's gap is typically 0.8 to 1.5 eV too narrow, and can close."], "caution": "Some of these results are doubtful; see the notes after them.", "values": {"static_permittivity": null, "electronic_permittivity": 3.5, "ionic_permittivity": null, "refractive_index": 1.87, "principal_refractive_indices": [1.868, 1.868, 1.876], "birefringence": 0.008, "reflectance_below_the_gap": 0.092, "electronic_polarisability_Å3_per_formula_unit": 10.8, "static_permittivity_tensor": null, "electronic_permittivity_tensor": [[3.49, 0, 0], [0, 3.49, 0], [0, 0, 3.52]], "born_charges_e": [{"site": "Ag1", "mean": 1.29, "tensor": [[1.25, 0.22, -0.09], [0.22, 1.5, -0.16], [-0.04, -0.07, 1.12]]}, {"site": "Ag2", "mean": 1.3, "tensor": [[1.14, -0.01, -0.07], [-0.01, 1.13, -0.13], [-0.04, -0.07, 1.62]]}, {"site": "H", "mean": 1.15, "tensor": [[0.81, 0.89, -0.41], [0.89, 1.84, -0.72], [-0.61, -1.06, 0.82]]}, {"site": "P", "mean": 3.51, "tensor": [[3.39, 0.33, 0.13], [0.33, 3.77, 0.23], [0.1, 0.17, 3.35]]}, {"site": "O1", "mean": -1.88, "tensor": [[-1.89, -0.16, 0.7], [-0.09, -1.91, 0.11], [0.88, 0.34, -1.84]]}, {"site": "O2", "mean": -1.75, "tensor": [[-2.14, 0.51, 0.57], [0.15, -1.48, -0.32], [0.42, -0.38, -1.62]]}], "infrared_active_frequencies_cm-1": [-644, -113, 33, 42, 44, 57, 61, 68, 87, 87, 93, 95, 149, 164, 223, 251, 252, 273, 304, 341, 414, 503, 517, 535, 554, 634, 708, 921, 1008, 1022, 1055, 1150, 1170, 1248, 1296, 1354], "permittivity_that_each_adds": null, "other_optical_frequencies_cm-1": [54, 87, 129, 314, 384, 515, 622, 958, 1037, 1349], "highest_polar_longitudinal_frequency_cm-1": 1377}, "measured": ["Measured on Ag2HPO4 (phase not stated): refractive index 1.8036 (single crystal, at 589 nm, in the basal plane, hexagonal, relative to air).", "Measured on Ag2HPO4 (phase not stated): refractive index 1.8036 (at 589 nm, in the basal plane, 298 K)."], "structure": {"cell": {"a": 6.319, "c": 8.628}, "sites": [["Ag", "3a", 0.0695, 0.9305, "1/3"], ["Ag", "3a", 0.8003, 0.1997, "1/3"], ["H", "3b", 0.352, 0.648, "5/6"], ["P", "3a", 0.4923, 0.5077, "1/3"], ["O", "6c", 0.1778, 0.4687, 0.8819], ["O", "6c", 0.4065, 0.1466, 0.7466]], "relaxed_in": "r²SCAN", "starting_structure": "a measured one from the Crystallography Open Database"}, "ground_state": {"method": "r²SCAN", "program": "dft", "energy_above_hull_meV_per_atom": 4, "magnetic_order": "none"}, "notes_on_the_results": {"notes": ["The static permittivity is too unsure to count as a result. A vibration at Γ is imaginary, at 644i cm⁻¹, so in r²SCAN the crystal would distort, unless zero-point motion or heat holds it. The ions' response holds only at a minimum. Moving the atoms along the vibration at 644i cm⁻¹ would lower the space group to P3_1. From the electrons and the real vibrations alone, the static permittivity would be 18.1 in the plane of a and b and 9.72 along c, with a mean of 15.3. That leaves out a polar vibration that came out imaginary or at zero, so a real crystal's value may be far higher for a field along that vibration's dipole.", "The lowest optical vibration's kinetic energy is 68% H and 23% P, and the highest one's 94% H.", "A proton lies in a short hydrogen bond, which harmonic vibrations describe poorly."]}, "run_times": {"this_property": ["r²SCAN DFPT Γ-point phonons, permittivity and Born charges with their ground state (24 atoms, 81 k-points, further k-points of its own for the field's response): 2.0 min on 16 vCPUs (AMD EPYC)."]}}